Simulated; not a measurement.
{"formula": "Ba2PuSbO6", "space_group": "C2/m", "property": "orbital make-up of the electronic states", "method": {"name": "r²SCAN+U (U = 1 eV on Pu), with Löwdin's projections of the states", "program": "dft", "known_error": "We haven't tested it with a U on an f shell, and without a U another choice of orbitals often changes a share by 10 to 60% of itself, and typically moves a centre by 0.1 eV, or by 0.3 for an early metal's d and 0.7 for a metal's p."}, "notes": ["The DFT code projects the states on free atoms' orbitals, made orthogonal by Löwdin's method, and our own script averages over energy, so counts and shares are approximate.", "A shell's centre is the mean energy of the middle 80% of its filled states, over all its element's atoms, and its marks are the means around their 10% and 90% points. Its count includes its share of the bonds, so a formally empty shell has one too.", "What a shell has below the lowest energy that is counted, as in the 2s bands of N, O and F, is left out, so its count can be short.", "Energies are from the valence-band top, and states are counted down to −12 eV, or −17 for Ba 5p and Sb 5s. A shell may have gaps between its marks, so its centre is a mean and needn't be a level. Weight in a distant band can pull a mark far out, and the centre too.", "The U lowers the filled states of the shell that it acts on and raises the empty ones, so these figures depend on its size.", "In reality the 5f states of Pu are much changed by spin–orbit coupling and by correlation, which are left out, so their figures are only a rough guide.", "The shares of the highest filled and the lowest empty state are means over any states that are degenerate with them. Those within 0.3 eV can differ, since a flatter band nearby can outweigh that state.", "The rest of the states lies in shells that aren't named, such as most elements' outer s, or in no orbital, as between the atoms. Most metals' empty p shells aren't projected on, so their neighbours' counts and shares take in part of that weight.", "The empty d shell of Ba is projected on for the shares, and not for the counts.", "The d shells of Ba and Pu are wide enough to take in part of the neighbours' states, so their weight in the filled states can be too high.", "These states are calculated without spin–orbit coupling, which would split Ba 5p and Sb 5p.", "The remaining notes are on the crystal's structure and ground state.", "With spin–orbit coupling a gap in r²SCAN+U is usually too narrow, so it needn't be nearer the real one than the gap without.", "r²SCAN+U can choose the wrong magnetic order, or give one to a crystal that really has none."], "caution": "The crystal's structure or ground state is in some doubt; see the notes after the results.", "structure": {"cell": {"a": 10.491, "b": 6.046, "c": 6.086, "beta": 125.15}, "sites": [["Ba", "4i", 0.2489, 0, 0.745], ["Pu", "2a", 0, 0, 0], ["Sb", "2d", 0, 0.5, 0.5], ["O", "4i", 0.27, 0, 0.2215], ["O", "8j", 0.027, 0.2669, 0.2969]], "relaxed_in": "r²SCAN+U (U = 1 eV on Pu)", "starting_structure": "a calculated one from the Open Quantum Materials Database"}, "values": {"filled_shells": {"Ba 5p": {"electrons_per_atom": 5.9, "centre_eV": -13.1, "lower_mark_eV": -13.3, "upper_mark_eV": -12.6}, "Pu 6d": {"electrons_per_atom": 1.3, "centre_eV": -4.52, "lower_mark_eV": -6.6, "upper_mark_eV": -3.5}, "Pu 5f": {"electrons_per_atom": 5.3, "centre_eV": -0.43, "lower_mark_eV": -3.1, "upper_mark_eV": 0.0}, "Sb 5s": {"electrons_per_atom": 0.7, "centre_eV": -9.45, "lower_mark_eV": -9.8, "upper_mark_eV": -9.1}, "Sb 5p": {"electrons_per_atom": 1.1, "centre_eV": -6.28, "lower_mark_eV": -6.7, "upper_mark_eV": -5.5}, "O 2p": {"electrons_per_atom": 5.0, "centre_eV": -3.99, "lower_mark_eV": -6.4, "upper_mark_eV": -2.8}}, "shares_within_0.3_eV_of_the_valence_band_top_percent": {"Pu 5f": 91, "O 2p": 7, "Ba 5d": 1, "the rest": 1}, "shares_within_0.3_eV_of_the_conduction_band_bottom_percent": {"Pu 5f": 76, "O 2p": 7, "Sb 5s": 6, "Ba 5d": 3, "Pu 6d": 1, "the rest": 6}, "shares_of_the_highest_filled_state_percent": {"Pu 5f": 98, "O 2p": 1, "the rest": 1}, "shares_of_the_lowest_empty_state_percent": {"Pu 5f": 68, "Sb 5s": 10, "O 2p": 7, "Ba 5d": 4, "Pu 6d": 2, "the rest": 8}}, "ground_state": {"method": "r²SCAN+U", "program": "dft", "energy_above_hull_meV_per_atom": 0, "magnetic_order": "antiferromagnetic"}, "notes_on_the_results": {"notes": ["The highest energy at which Ba 5p holds most of the states is −12.94 eV, and the next band begins 3.05 eV above that.", "The remaining notes are on the crystal's structure and ground state.", "The ground state's moments on plutonium are the spins alone, without the orbital moments that spin–orbit coupling brings. The real moments on plutonium, and their order, may be quite different, or they may vanish.", "The electrons with a U may settle in several states, and this is the lowest that a search found in this cell."]}, "run_times": {"this_property": ["r²SCAN+U single point with density of states, 2 runs (20 atoms, 48 k-points, 567-point k-mesh for the density of states, spin-polarised): 2.5 to 3.3 min each on 16 vCPUs.", "Of these, the runs added for the analysis of the shells (methods run: r²SCAN+U) used 53 vCPU-minutes.", "Of these, the runs added for the analysis of the band edges (methods run: r²SCAN+U) used 40 vCPU-minutes.", "A calculation may also rest on runs that weren't added for it."]}}